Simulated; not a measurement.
{"formula": "SrO", "space_group": "Fm-3m", "property": "an insulator's quasiparticle gap, with spin–orbit coupling", "method": {"name": "G₀W₀ with spin–orbit coupling, starting from the crystal as relaxed in r²SCAN", "program": "dft", "run_in": "G₀W₀ with spin–orbit coupling", "as_run": ["G₀W₀ from r²SCAN, by the DFT code, on the structure that r²SCAN relaxed in the DFT code, with the screening's full dependence on frequency and without phonons. Each band edge is then moved as spin–orbit coupling moves it in r²SCAN."], "by_quantity": ["band gap, least direct gap: G₀W₀ from r²SCAN, plus r²SCAN's shift by spin–orbit coupling"], "in_general": "One step of many-body perturbation theory corrects the band edges, usually r²SCAN's. With elements beyond Ni, each then moves as spin–orbit coupling moves it in r²SCAN. Excitons and phonons are left out. On 23 heavy-atom crystals it missed measured gaps by 0.2 eV on average and 0.9 at worst, mostly too wide. Beyond those, CsF's was 0.8 too narrow. Copper's filled d levels make gaps about 1 eV too narrow, probably partly because our basis is incomplete. The DFT code calculates the quasiparticle levels, and r²SCAN's with and without the coupling. Our own scripts extrapolate the first in plane waves and k-points, interpolate them onto the crystal's denser bands, and add the coupling's effect.", "caveats": ["No parameter was fitted to measurement, but r²SCAN is G₀W₀'s usual start here because it came nearest to measured gaps in tests, which may have included this crystal."]}, "notes": ["G₀W₀ from r²SCAN, by the DFT code, on the structure that r²SCAN relaxed in the DFT code, with the screening's full dependence on frequency and without phonons. Each band edge is then moved as spin–orbit coupling moves it in r²SCAN."], "values": {"band_gap_by_G₀W₀_plus_r²SCAN's_shift_by_spin–orbit_coupling_in_eV": 5.6, "least_direct_gap_by_G₀W₀_plus_r²SCAN's_shift_by_spin–orbit_coupling_in_eV": 5.7, "excess_of_the_least_direct_gap_over_the_band_gap_by_G₀W₀_plus_r²SCAN's_shift_by_spin–orbit_coupling_in_eV": 0.11}, "structure": {"cell": {"a": 5.16}, "sites": [["Sr", "4a", 0, 0, 0], ["O", "4b", 0.5, 0.5, 0.5]], "relaxed_in": "r²SCAN", "starting_structure": "a measured one from the Crystallography Open Database"}, "notes_on_the_results": {"notes": ["Band gap in G₀W₀, with spin–orbit coupling: 5.60 eV, indirect, from Γ to X. The least direct gap is 5.70 eV, at X. Without the coupling the band gap is 5.61 eV. The steps and the error that follow are of that gap.", "In r²SCAN, G₀W₀'s two edge states lie 3.80 eV apart. With bare exact exchange in place of r²SCAN's exchange and correlation they would lie 13.1 eV apart, so screening takes back 7.5 eV. The quasiparticles' weights Z are 0.76 at the top and 0.85 at the bottom.", "Convergence: 128 k-points, with the screening and the empty bands cut off at 100 eV, give an unconverged 5.00 eV. Extrapolating the mesh, from 64 and 128 points, changes that by +0.02 eV. Extrapolating the basis, by runs with harder PAW files and cutoffs of up to 600 eV on a coarser mesh, changes it by +0.59 eV. The numerical error is about ±0.06 eV, mostly from the basis."], "on_the_method": {"caveats": ["The numerical error is about ±0.06 eV, mostly from the basis."], "uncertainty_of_the_calculation": {"band gap": "0.06 eV"}}}, "run_times": {"this_calculation": ["G₀W₀@r²SCAN quasiparticle energies with their ground state, 6 runs (2 atoms): from 1 s (16 k-points, 86 bands, 100 eV screening cutoff) to 59 s (16 k-points, 1,154 bands, 600 eV screening cutoff) on 4 vCPUs (Intel Xeon), summing to 97 s.", "r²SCAN single point with band energies (2 atoms, 7×7×7 k-mesh, bands at 9 k-points): 1 s on 4 vCPUs (Intel Xeon).", "r²SCAN+SOC single point with band energies (2 atoms, 7×7×7 k-mesh, with a search for the band edges over many further k-points): 5 s on 4 vCPUs (Intel Xeon).", "Together these used 6.9 vCPU-minutes."]}}